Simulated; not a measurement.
{"material": "amorphous Pr₀.₉Sc₀.₁O₁.₅ on monolayer MoS₂", "family": "amorphous insulators on monolayer channels", "design": {"channel": "MoS2", "host": "Pr", "guest": "Sc", "share": 0.1, "nitrogen": 0}, "what": "one periodic stack of amorphous Pr₀.₉Sc₀.₁O₁.₅ and monolayer MoS₂, with two interfaces", "formula": "Mo12Pr36Sc4H8O64S24", "method": "A stack is periodic, with one perfect trigonal prismatic sheet of 12 formula units between the two faces of a film of the insulator. The film was melted and quenched alone by the learned potential PET-MAD, with every mass set to 25 u, and four hydrogens on each face, which extra anions balance (two H₂O in an oxide). Restraints kept it within 21 Å, the anions apart, and each hydrogen on an anion near its face. That potential, with D3's dispersion, laid the sheet on the film and set the stack's height. Then r²SCAN+rVV10 relaxed its atoms for up to about eight steps at Γ, and r²SCAN at one other k-point lined up the sheet and the film's middle by the potentials at their atoms. The insulator's edges are medians over 6 cells of the glass alone, which PET-MAD quenched and r²SCAN relaxed. They are from PBE0 with 1/ε∞ of exact exchange, in one snapshot of PET-MAD's zero-point and 300 K vibrations. The sheet is cut from the 2H crystal, as r²SCAN+rVV10 relaxes that. Its edges are the free sheet's in HSE06, each moved as spin–orbit coupling moves r²SCAN's. The code is our DFT code, but for the crystal, the spin–orbit shifts and the glass's ε∞, which are VASP's.", "check_against_measurements": {"summary": "This method failed its check, against 20 barriers for holes by photoemission on MoS₂ and WS₂ of one or more layers. A change of insulator was 1.31 eV off (root mean square), where 0.5 was allowed and predicting no change gives 1.28. The values were 1.0 eV off, and the worst, one each of TiO₂ and ZnO, 2.5 eV. Three changes of channel on silica were 0.95 eV off, against 0.57. Six conduction edges by internal photoemission were from 0.4 eV too low to 1.4 eV too high. These figures are from before hydrogen was tethered to the anions in the melt. The channel's gap, which the barrier for electrons subtracts, is unchecked, as are the density, the permittivity and the bonds.", "properties": {}}, "known_limit": "Where our DFT code holds a lanthanide's 4f shell in the core, it uses pslibrary's PAW files with an added f projector. That projector was set by agreement with VASP, so a repeat in VASP isn't wholly independent.", "caveats": ["The barriers rest on the dipoles of the film's faces, which the potential and the assumed amount of hydrogen set, and the standard errors leave that out. The potential feels no long-range field, and nothing keeps a film unpolarised. So a stack's barriers are for the film's middle, between faces whose own can differ by 2 eV. An insulator that is grown on a sheet may meet it quite differently, and its screening of the sheet's gap isn't included.", "A stack has a gap if r²SCAN gives it over 0.3 eV at its one k-point. The others are averaged in, and the mean is unsound if they are the majority.", "The learned potential treated Pr as La. DFT has Pr with its 4f shell in the core, so the edges leave out any 4f levels.", "By our own rule, a cell is partly crystallised if its cations' strongest Bragg peak is over half a perfect crystal's. Glassy ones have 0.15 to 0.4 of it, and some lie between.", "The hybrid's gaps of these glasses can miss those of real films by about 2 eV either way. Silica's is 9.9 eV against a measured 8.9 (Afanas'ev and Stesmans, 2000).", "The quick quench leaves defects in some films, such as molecules of water, or silicon with under four anions."], "this_stack": {"electron_barrier_ev": 3.281, "hole_barrier_ev": -0.416, "r2scan_gap_at_one_k_point_ev": 0.857}, "mean_of_all_stacks": {"electron_barrier_ev": 3.476, "hole_barrier_ev": -0.607, "percent_with_a_gap": 75.0}, "partly_crystallised": false, "strongest_bragg_peak_of_the_cations": 0.4, "closest_pair_across_without_hydrogen": {"atoms": "S–O", "angstrom": 2.88}, "hydrogens_on_no_anion": 0, "oxygens_with_two_or_more_hydrogens": 0, "quench_ps": 15.9, "structure_from_learned_potential": {"lattice_angstrom": [[11.0, 0.0, 0.0], [-5.5, 9.526, 0.0], [0.0, 0.0, 24.603]], "sites_fractional": [["Mo", 0.1949, 0.6584, 0.0536], ["S", 0.8628, 0.3259, 0.9905], ["S", 0.8629, 0.3248, 0.1169], ["Mo", 0.3663, 0.9952, 0.053], ["S", 0.0289, 0.6575, 0.9898], ["S", 0.0312, 0.6606, 0.1172], ["Mo", 0.1977, 0.1615, 0.0524], ["S", 0.8634, 0.8267, 0.9911], ["S", 0.8644, 0.8298, 0.1158], ["Mo", 0.3617, 0.4913, 0.0547], ["S", 0.0298, 0.1607, 0.9898], ["S", 0.03, 0.1594, 0.1158], ["Mo", 0.5308, 0.827, 0.0542], ["S", 0.1971, 0.4932, 0.9904], ["S", 0.1944, 0.4924, 0.1173], ["Mo", 0.5285, 0.3248, 0.054], ["S", 0.1978, 0.9933, 0.9894], ["S", 0.2002, 0.9945, 0.1137], ["Mo", 0.6961, 0.6584, 0.0547], ["S", 0.3642, 0.3285, 0.9903], ["S", 0.3614, 0.3245, 0.1175], ["Mo", 0.8631, 0.9948, 0.0531], ["S", 0.5295, 0.6585, 0.9923], ["S", 0.5285, 0.6596, 0.1179], ["Mo", 0.6958, 0.1594, 0.0535], ["S", 0.3634, 0.826, 0.9914], ["S", 0.3627, 0.8271, 0.1165], ["Mo", 0.8641, 0.4924, 0.0542], ["S", 0.5308, 0.1606, 0.9899], ["S", 0.5301, 0.1595, 0.117], ["Mo", 0.0307, 0.825, 0.0529], ["S", 0.6965, 0.4912, 0.9917], ["S", 0.6967, 0.4922, 0.1175], ["Mo", 0.0295, 0.3263, 0.0535], ["S", 0.6959, 0.9921, 0.9902], ["S", 0.6975, 0.994, 0.1172], ["O", 0.5039, 0.8579, 0.4761], ["O", 0.7396, 0.2177, 0.4581], ["Pr", 0.865, 0.8896, 0.5487], ["O", 0.6153, 0.6867, 0.5475], ["O", 0.0276, 0.5642, 0.4808], ["O", 0.456, 0.5723, 0.3083], ["Pr", 0.6488, 0.0092, 0.4069], ["Pr", 0.6894, 0.1748, 0.7889], ["O", 0.8867, 0.6906, 0.7831], ["O", 0.9896, 0.1592, 0.6951], ["O", 0.0676, 0.8868, 0.3029], ["Pr", 0.8915, 0.6515, 0.4437], ["Pr", 0.2932, 0.8, 0.7155], ["O", 0.7342, 0.183, 0.6856], ["Pr", 0.9017, 0.6784, 0.6871], ["Pr", 0.9301, 0.2103, 0.2706], ["O", 0.4175, 0.9991, 0.7742], ["O", 0.4601, 0.7362, 0.8848], ["O", 0.6031, 0.33, 0.7505], ["O", 0.9043, 0.7064, 0.2222], ["O", 0.7408, 0.9931, 0.579], ["Pr", 0.4347, 0.5416, 0.6975], ["O", 0.9305, 0.3276, 0.7729], ["O", 0.1915, 0.1305, 0.3668], ["O", 0.1149, 0.19, 0.2443], ["Pr", 0.9025, 0.922, 0.3559], ["O", 0.9587, 0.9915, 0.8656], ["Sc", 0.6045, 0.5881, 0.364], ["O", 0.528, 0.063, 0.5915], ["O", 0.1151, 0.0144, 0.7673], ["Pr", 0.2818, 0.9726, 0.3463], ["Pr", 0.606, 0.2858, 0.6546], ["Pr", 0.4871, 0.8206, 0.5743], ["Pr", 0.0597, 0.9672, 0.222], ["Pr", 0.0374, 0.1988, 0.7947], ["Pr", 0.3161, 0.0345, 0.5711], ["O", 0.3318, 0.0595, 0.4752], ["O", 0.566, 0.4148, 0.2457], ["Pr", 0.9983, 0.3695, 0.4147], ["Pr", 0.1914, 0.3624, 0.5597], ["Sc", 0.0187, 0.863, 0.8225], ["O", 0.7058, 0.666, 0.8867], ["O", 0.56, 0.633, 0.7837], ["O", 0.0414, 0.2535, 0.4811], ["Pr", 0.6596, 0.3093, 0.3131], ["O", 0.3581, 0.1673, 0.669], ["Pr", 0.1063, 0.0513, 0.6659], ["Pr", 0.7047, 0.6865, 0.2367], ["O", 0.125, 0.3985, 0.8525], ["Pr", 0.3736, 0.8762, 0.8621], ["O", 0.4809, 0.781, 0.6716], ["O", 0.6751, 0.1251, 0.266], ["O", 0.8451, 0.9305, 0.2612], ["Pr", 0.2591, 0.7641, 0.4599], ["Pr", 0.0422, 0.6028, 0.573], ["O", 0.0644, 0.6049, 0.7234], ["Pr", 0.997, 0.6447, 0.2999], ["O", 0.8727, 0.6697, 0.5464], ["O", 0.9833, 0.3637, 0.5807], ["O", 0.7802, 0.0119, 0.7769], ["Pr", 0.7591, 0.2049, 0.5487], ["O", 0.2519, 0.7501, 0.3102], ["O", 0.882, 0.4118, 0.2528], ["O", 0.2317, 0.4593, 0.6492], ["O", 0.1168, 0.0828, 0.5667], ["O", 0.2764, 0.5878, 0.4107], ["Pr", 0.4668, 0.604, 0.4689], ["O", 0.7834, 0.6627, 0.327], ["O", 0.4376, 0.3251, 0.8555], ["Sc", 0.2938, 0.6009, 0.331], ["Pr", 0.9891, 0.3756, 0.6808], ["O", 0.2892, 0.6816, 0.7954], ["Pr", 0.5322, 0.2855, 0.4524], ["Pr", 0.3577, 0.5199, 0.846], ["O", 0.6204, 0.345, 0.5476], ["O", 0.8632, 0.4608, 0.3682], ["O", 0.6134, 0.028, 0.8616], ["O", 0.331, 0.1055, 0.2597], ["O", 0.1323, 0.4075, 0.3206], ["O", 0.1298, 0.7943, 0.8547], ["O", 0.8725, 0.8671, 0.6494], ["Pr", 0.3097, 0.3115, 0.2994], ["Pr", 0.1549, 0.1279, 0.459], ["Pr", 0.7433, 0.9753, 0.6832], ["O", 0.1298, 0.8378, 0.6536], ["Pr", 0.0438, 0.5452, 0.8185], ["Pr", 0.6846, 0.8631, 0.8519], ["O", 0.6539, 0.7892, 0.387], ["O", 0.5243, 0.1111, 0.3728], ["O", 0.1028, 0.7851, 0.4], ["Pr", 0.6727, 0.5129, 0.8157], ["O", 0.6452, 0.5423, 0.4436], ["O", 0.6094, 0.5167, 0.6471], ["O", 0.2878, 0.3534, 0.7631], ["O", 0.8508, 0.4809, 0.6392], ["O", 0.3583, 0.3525, 0.4887], ["O", 0.7865, 0.3902, 0.8553], ["O", 0.8771, 0.1308, 0.3621], ["O", 0.5089, 0.3677, 0.3599], ["O", 0.3056, 0.5938, 0.5322], ["Sc", 0.6694, 0.5412, 0.5694], ["O", 0.937, 0.8997, 0.4556], ["O", 0.2569, 0.8107, 0.5526], ["Pr", 0.3607, 0.1831, 0.769], ["H", 0.6075, 0.0279, 0.26], ["H", 0.3933, 0.1164, 0.2302], ["H", 0.5605, 0.3783, 0.2095], ["H", 0.8638, 0.4153, 0.2146], ["H", 0.7801, 0.358, 0.8923], ["H", 0.4415, 0.2965, 0.8921], ["H", 0.7199, 0.6529, 0.9243], ["H", 0.9868, 0.0131, 0.9031]]}, "structure_after_r2scan": {"lattice_angstrom": [[11.0, 0.0, 0.0], [-5.5, 9.526, 0.0], [0.0, 0.0, 24.603]], "sites_fractional": [["Mo", 0.2433, 0.691, 0.0507], ["S", 0.9101, 0.3591, 0.987], ["S", 0.9101, 0.3565, 0.1141], ["Mo", 0.411, 0.0253, 0.0514], ["S", 0.076, 0.6904, 0.9874], ["S", 0.0775, 0.6908, 0.1152], ["Mo", 0.242, 0.191, 0.0506], ["S", 0.9108, 0.8567, 0.988], ["S", 0.9097, 0.86, 0.1134], ["Mo", 0.4097, 0.5252, 0.051], ["S", 0.0775, 0.1925, 0.9861], ["S", 0.0755, 0.1915, 0.1135], ["Mo", 0.5776, 0.8586, 0.0506], ["S", 0.2442, 0.5252, 0.9866], ["S", 0.2424, 0.5242, 0.1144], ["Mo", 0.5763, 0.3573, 0.0512], ["S", 0.2435, 0.0237, 0.9874], ["S", 0.244, 0.0256, 0.1144], ["Mo", 0.7428, 0.6902, 0.0518], ["S", 0.4098, 0.3583, 0.9879], ["S", 0.4083, 0.3572, 0.1145], ["Mo", 0.9099, 0.026, 0.0497], ["S", 0.5774, 0.6913, 0.9877], ["S", 0.5759, 0.6917, 0.1149], ["Mo", 0.7426, 0.191, 0.0502], ["S", 0.4107, 0.859, 0.9877], ["S", 0.4107, 0.8579, 0.1145], ["Mo", 0.9105, 0.525, 0.0517], ["S", 0.5759, 0.1912, 0.9869], ["S", 0.5778, 0.1915, 0.1148], ["Mo", 0.0774, 0.8568, 0.0512], ["S", 0.7433, 0.524, 0.9881], ["S", 0.7426, 0.5232, 0.1153], ["Mo", 0.0771, 0.3583, 0.0501], ["S", 0.7425, 0.0244, 0.9861], ["S", 0.7443, 0.0259, 0.114], ["O", 0.486, 0.8373, 0.4761], ["O", 0.7133, 0.2057, 0.4586], ["Pr", 0.8514, 0.8857, 0.5496], ["O", 0.6124, 0.6816, 0.5512], ["O", 0.0089, 0.5424, 0.483], ["O", 0.4357, 0.5472, 0.3107], ["Pr", 0.6328, 0.9938, 0.4098], ["Pr", 0.6668, 0.1656, 0.7901], ["O", 0.8856, 0.6683, 0.7797], ["O", 0.9551, 0.1455, 0.7013], ["O", 0.0528, 0.8725, 0.3066], ["Pr", 0.8754, 0.6387, 0.4486], ["Pr", 0.2869, 0.8056, 0.713], ["O", 0.7134, 0.1758, 0.6845], ["Pr", 0.9154, 0.6994, 0.6866], ["Pr", 0.9222, 0.1995, 0.2745], ["O", 0.399, 0.9894, 0.7781], ["O", 0.4411, 0.7146, 0.8915], ["O", 0.5772, 0.3119, 0.753], ["O", 0.9107, 0.6992, 0.2186], ["O", 0.7222, 0.9873, 0.5801], ["Pr", 0.3993, 0.5193, 0.6953], ["O", 0.9047, 0.3211, 0.7723], ["O", 0.1638, 0.1153, 0.3675], ["O", 0.1083, 0.1856, 0.24], ["Pr", 0.8855, 0.9064, 0.3582], ["O", 0.9324, 0.9973, 0.8648], ["Sc", 0.5893, 0.5695, 0.3648], ["O", 0.5064, 0.0592, 0.5935], ["O", 0.0844, 0.9994, 0.7697], ["Pr", 0.2643, 0.9639, 0.3554], ["Pr", 0.5776, 0.2732, 0.6561], ["Pr", 0.4727, 0.8148, 0.5734], ["Pr", 0.0601, 0.9587, 0.2262], ["Pr", 0.0084, 0.1866, 0.7958], ["Pr", 0.2861, 0.0107, 0.5724], ["O", 0.3102, 0.0452, 0.4715], ["O", 0.565, 0.4031, 0.2465], ["Pr", 0.9778, 0.3528, 0.4168], ["Pr", 0.1678, 0.3494, 0.5559], ["Sc", 0.9832, 0.8431, 0.8269], ["O", 0.7763, 0.7085, 0.8729], ["O", 0.5431, 0.6289, 0.787], ["O", 0.0048, 0.224, 0.4845], ["Pr", 0.6524, 0.2952, 0.3163], ["O", 0.3372, 0.1531, 0.6762], ["Pr", 0.097, 0.0761, 0.6648], ["Pr", 0.708, 0.6758, 0.2396], ["O", 0.0942, 0.3912, 0.8548], ["Pr", 0.3511, 0.8567, 0.8598], ["O", 0.452, 0.7611, 0.6712], ["O", 0.6744, 0.1309, 0.2555], ["O", 0.839, 0.9195, 0.2591], ["Pr", 0.2388, 0.7339, 0.4611], ["Pr", 0.024, 0.5955, 0.5745], ["O", 0.0669, 0.5966, 0.7128], ["Pr", 0.991, 0.6343, 0.3073], ["O", 0.8704, 0.674, 0.5458], ["O", 0.9608, 0.3595, 0.5833], ["O", 0.7434, 0.9962, 0.7766], ["Pr", 0.7402, 0.1981, 0.5497], ["O", 0.2386, 0.7323, 0.3185], ["O", 0.8829, 0.4057, 0.258], ["O", 0.1931, 0.3771, 0.6497], ["O", 0.1038, 0.0794, 0.5674], ["O", 0.2597, 0.5585, 0.4156], ["Pr", 0.4631, 0.5948, 0.474], ["O", 0.7708, 0.6492, 0.3264], ["O", 0.4285, 0.3388, 0.8551], ["Sc", 0.2785, 0.5802, 0.3359], ["Pr", 0.9639, 0.3564, 0.6796], ["O", 0.2718, 0.6748, 0.7964], ["Pr", 0.5161, 0.2762, 0.4567], ["Pr", 0.3277, 0.5058, 0.8422], ["O", 0.615, 0.3452, 0.5495], ["O", 0.8472, 0.4484, 0.3719], ["O", 0.5925, 0.0166, 0.8666], ["O", 0.3129, 0.0885, 0.2649], ["O", 0.1138, 0.3875, 0.3254], ["O", 0.11, 0.793, 0.859], ["O", 0.8666, 0.8705, 0.6495], ["Pr", 0.2953, 0.2947, 0.3026], ["Pr", 0.1366, 0.1154, 0.4603], ["Pr", 0.7238, 0.966, 0.6821], ["O", 0.1363, 0.8521, 0.6512], ["Pr", 0.0218, 0.5402, 0.8109], ["Pr", 0.6603, 0.8471, 0.8481], ["O", 0.6362, 0.7688, 0.3881], ["O", 0.5126, 0.0815, 0.3652], ["O", 0.0841, 0.7644, 0.4017], ["Pr", 0.6576, 0.5068, 0.8089], ["O", 0.6287, 0.528, 0.443], ["O", 0.5634, 0.4918, 0.6497], ["O", 0.2583, 0.3386, 0.7655], ["O", 0.8181, 0.4971, 0.636], ["O", 0.3385, 0.3387, 0.4896], ["O", 0.7642, 0.3876, 0.8544], ["O", 0.8563, 0.1133, 0.3626], ["O", 0.4934, 0.3442, 0.3619], ["O", 0.2971, 0.5846, 0.5379], ["Sc", 0.6714, 0.5372, 0.5789], ["O", 0.9216, 0.8883, 0.4556], ["O", 0.2412, 0.7943, 0.5523], ["Pr", 0.3333, 0.1677, 0.7714], ["H", 0.6062, 0.0324, 0.2582], ["H", 0.3908, 0.1001, 0.2431], ["H", 0.5588, 0.359, 0.2119], ["H", 0.8574, 0.4131, 0.2211], ["H", 0.7702, 0.3535, 0.8898], ["H", 0.4415, 0.3085, 0.8903], ["H", 0.7861, 0.6896, 0.9104], ["H", 0.9569, 0.0204, 0.9026]]}, "definitions": "The barrier for holes is the channel's valence edge less the insulator's, and that for electrons is the insulator's conduction edge less the channel's. By our own rule, the glass's valence edge passes over one filled level for every 20 anions, which in oxides usually puts it 0.2 to 0.7 eV under the highest, and with nitrogen can put it further. Its conduction edge passes over up to as many empty levels that are spread over fewer than ten atoms.", "run_times": ["r²SCAN and HSE06 on the channel in our DFT code, 2 runs (3 to 12 atoms): 8 to 30 s each on 16 vCPUs (AMD EPYC, Intel Xeon).", "melt, quench and vibrations of the glass with PET-MAD, 6 runs (95 atoms): 1,530 to 3,794 s each on 4 vCPUs (AMD EPYC).", "r²SCAN relaxation of the glass in our DFT code, 6 runs (95 atoms): 206 to 412 s each on 16 vCPUs (AMD EPYC).", "levels of the glass in our DFT code, once with HSE06 and twice with dielectric-dependent PBE0, 6 runs (95 atoms): 290 to 715 s each on 16 vCPUs (AMD EPYC, Intel Xeon).", "melt and quench of the film with PET-MAD, 16 runs (112 atoms): 1,298 to 3,862 s each on 4 vCPUs (AMD EPYC, Intel Xeon).", "relaxation of the sheet on the film with PET-MAD and D3, 16 runs (148 atoms): 189 to 588 s each on 4 vCPUs (AMD EPYC, Intel Xeon).", "r²SCAN+rVV10 relaxation of the stack in our DFT code, 16 runs (148 atoms): 79 to 340 s each on 16 vCPUs (AMD EPYC, Intel Xeon)."]}